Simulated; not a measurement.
{"formula": "BaMnAsF", "space_group": "P4/nmm", "property": "refractive index and optical absorption", "method": {"name": "r²SCAN by independent particles, moved to HSE06's gap, without excitons, local fields, phonons or spin–orbit coupling", "program": "dft", "known_error": "We have no test on magnets, and in our tests on 54 other crystals with direct gaps over 1.2 eV, it missed the refractive index measured below the gap by 3% on average."}, "notes": ["In a magnet one shift for all transitions is crude, and those within an ion's own shell, which colour many such crystals, are missing.", "The onsets share the error of HSE06's gap. We have no test on such magnets, and in our tests on 44 magnetic insulators of 3d metals HSE06 missed the measured gap by 0.7 eV on average.", "The remaining notes are on the crystal's structure and ground state.", "r²SCAN can choose the wrong magnetic order, or give one to a crystal that really has none."], "caution": "Some of these results are doubtful; see the notes after them.", "values": {"refractive_index_at_long_wavelengths": 2.58, "electronic_permittivity": 6.66, "refractive_index_at_589_nm": 2.95, "refractive_index_at_589_nm_by_polarisation": {"across c": 3.11, "along c": 2.61}, "birefringence_at_long_wavelengths": 0.292, "birefringence_at_589_nm": 0.503, "abbe_number": null, "onset_of_direct_absorption_at_1_per_μm_eV": 1.88, "onset_above_band_gap_eV": 0.01, "onset_of_direct_absorption_at_10_per_μm_eV": 2.62, "direct_absorption_at_589_nm_per_μm": 5.8, "efficiency_of_an_ideal_solar_cell_0.5_μm_thick_by_direct_absorption_percent": 25.1}, "structure": {"origin_choice": 2, "cell": {"a": 4.267, "c": 9.604}, "sites": [["Ba", "2c", 0.25, 0.25, 0.3391], ["Mn", "2a", 0.75, 0.25, 0], ["As", "2c", 0.25, 0.25, 0.8492], ["F", "2b", 0.75, 0.25, 0.5]], "relaxed_in": "r²SCAN", "starting_structure": "a calculated one from the Open Quantum Materials Database"}, "ground_state": {"method": "r²SCAN", "program": "dft", "energy_above_hull_meV_per_atom": 0, "magnetic_order": "antiferromagnetic"}, "notes_on_the_results": {"notes": ["Every transition is moved up by 0.53 eV, which makes the least direct gap 1.87 eV, as in HSE06. That is also its band gap.", "The transition across r²SCAN's least direct gap, at Γ, is allowed: its Kane energy 2|p|²/m is 1.9 eV, as a mean over polarisations (2.9 across c and 0.00 along c). That is summed over the 2 transitions within about 0.03 eV of the lowest.", "Some polarisation reaches 1 per μm at 1.87 eV, and at 2.44 eV all of them do, a spread of 0.57 eV. By axis, it is first reached at 1.87 eV across c and 2.44 eV along c.", "Up to 9 eV, the mean ε₂, smoothed, has peaks of 7.4 at 3.3 eV, 7.6 at 4.0 eV, 7.1 at 4.7 eV and 6.4 at 6.4 eV.", "Light of 589 nm lies above the direct gap, so the index there is the real part of a complex one, which we haven't tested and which can change fast with the wavelength. The mean index rises by 0.2161 from 656 to 486 nm, for an Abbe number of 9.0, which doesn't count, since the crystal absorbs at or near those wavelengths.", "Sunlight (AM1.5G) offers 17.7 mA/cm² above the band gap of 1.87 eV, of which a film 500 nm thick on a mirror, with no reflection at its front, absorbs 17.3. With only the radiative loss of a perfect absorber with that gap, a film's efficiency would be 25.1%.", "The remaining notes are on the crystal's structure and ground state.", "Without a U, the gap in r²SCAN of a compound with moments on an open d shell can be several times too narrow."]}, "run_times": {"this_property": ["HSE06 single point with band energies (8 atoms, 75 k-points, bands at 1 k-point, spin-polarised): 76 s on 16 vCPUs (AMD EPYC).", "r²SCAN single point with independent-particle optics, 2 runs (8 atoms, 216 k-points, spin-polarised): 29 s (1 k-point for the optics, 33 empty bands) and 4.8 min (54 empty bands) on 4 vCPUs (AMD EPYC).", "Together these used 41 vCPU-minutes."]}}